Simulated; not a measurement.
{"formula": "N2O4", "space_group": "P2_1/c", "property": "refractive index and optical absorption", "method": {"name": "r²SCAN+rVV10 by independent particles, moved to HSE06's gap, without excitons, local fields, phonons or spin–orbit coupling", "program": "dft", "known_error": "In our tests on three crystals of molecules or rare-gas atoms the refractive index was 6 to 9% too high, partly because their relaxed cells are denser than the measured ones."}, "notes": ["Local fields, which are strong in a molecule or a molecular ion, would lower the index most along its bonds, and can halve the birefringence.", "The onsets rest on HSE06's gap, which is too narrow in such crystals, and leave out excitons, which lower a real edge and so take back much of that error, or reverse it. In our two tests, that gap lay 0.3 and 0.4 eV above the measured edge of absorption.", "Coordinates of k are in the reciprocal axes of the conventional cell.", "The remaining notes are on the crystal's structure and ground state.", "In a crystal of molecules, the gap in r²SCAN+rVV10 was typically 35 to 45% narrower than by G₀W₀ in our tests."], "values": {"refractive_index_at_long_wavelengths": 1.78, "electronic_permittivity": 3.17, "refractive_index_at_589_nm": 1.83, "refractive_index_at_589_nm_by_polarisation": {"nearly perpendicular to the ab plane": 1.64, "along b": 1.88, "at 5° from a": 1.96}, "birefringence_at_long_wavelengths": 0.268, "birefringence_at_589_nm": 0.314, "abbe_number": 23, "onset_of_direct_absorption_at_1_per_μm_eV": 4.49, "onset_above_band_gap_eV": 0.28, "onset_of_direct_absorption_at_10_per_μm_eV": 5.07, "direct_absorption_at_589_nm_per_μm": 0, "efficiency_of_an_ideal_solar_cell_0.5_μm_thick_by_direct_absorption_percent": 0.0}, "structure": {"cell": {"a": 5.824, "b": 4.578, "c": 6.292, "beta": 119.32}, "sites": [["N", "4e", 0.1628, 0.0058, 0.0187], ["O", "4e", 0.2031, 0.687, 0.4151], ["O", "4e", 0.2894, 0.2034, 0.142]], "relaxed_in": "r²SCAN+rVV10", "starting_structure": "a calculated one from the Materials Project"}, "ground_state": {"method": "r²SCAN+rVV10", "program": "dft", "energy_above_hull_meV_per_atom": 0, "magnetic_order": "none"}, "notes_on_the_results": {"notes": ["Every transition is moved up by 1.27 eV, which makes the least direct gap 4.28 eV, as in HSE06. The band gap in HSE06 is 4.21 eV, and without phonons nothing is absorbed between the two.", "The transition across r²SCAN+rVV10's least direct gap, at a point near k = (0.5, 0.25, 0), is weak: its Kane energy 2|p|²/m is 0.03 eV, as a mean over polarisations. The first transition at that point whose mean Kane energy is 1 eV or more lies 0.94 eV higher.", "Some polarisation reaches 1 per μm at 4.29 eV, and at 4.57 eV all of them do, a spread of 0.28 eV. The first polarisation lies along a and the last along b, 90° apart. In between, the strongest absorption falls back to 1.8 per μm, at 4.46 eV.", "Up to 11 eV, the mean ε₂, smoothed by 0.1 eV, has peaks of 4.5 at 5.7 eV, 8.5 at 6.6 eV and 4.8 at 7.7 eV."]}, "run_times": {"this_property": ["HSE06 single point (12 atoms, 64 k-points): 13 s on 16 vCPUs (AMD EPYC).", "r²SCAN+rVV10 single point with independent-particle optics (12 atoms, 120 k-points, 60-point k-mesh for the optics, 68 bands, k·p interpolation between the k-points): 29 s on 4 vCPUs (AMD EPYC).", "r²SCAN+rVV10 single point with independent-particle optics (12 atoms, 120 k-points, 1 k-point for the optics, 19 empty bands): 15 s on 4 vCPUs (AMD EPYC).", "Together these used 6.4 vCPU-minutes."]}}